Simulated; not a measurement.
{"formula": "In2SnTe", "space_group": "I-42d", "property": "surface energy and band edges", "of": {"face": "(1 0 1)", "terminations": ["Te, with In at 0.74 Å beneath it as cut", "In, with Sn at 0.62 Å beneath it as cut"]}, "method": {"name": "r²SCAN+rVV10 on a slab", "program": "dft"}, "notes": ["The cut breaks 6.2 In–Te (2.93 Å) and 2.1 In–Sn (2.78 Å) bonds per nm², for the two new faces together.", "The slab's two sides differ, so its energy and stress are their means, and any pair of numbers is in the order of the terminations.", "The slab is bare and stoichiometric. A learned potential (PET-OMat) chose its cut.", "The values leave out spin–orbit coupling.", "The remaining notes are on the crystal's structure and ground state.", "With spin–orbit coupling a gap in r²SCAN+rVV10 is usually too narrow, so it needn't be nearer the real one than the gap without."], "caution": "Some of these results are doubtful; see the notes after them.", "values": {"mean_surface_energy_J_per_m2": null, "ionisation_energy_eV": null, "electron_affinity_eV": null}, "structure": {"cell": {"a": 6.566, "c": 13.315}, "sites": [["In", "8d", 0.2298, 0.25, 0.125], ["Sn", "4a", 0, 0, 0], ["Te", "4b", 0, 0, 0.5]], "relaxed_in": "r²SCAN+rVV10", "starting_structure": "a calculated one from the Alexandria database", "slab": {"atoms": 32, "thickness_A": 23.6, "surface_cell": {"a": 6.57, "b": 8.12, "gamma": 113.9}}}, "ground_state": {"method": "r²SCAN+rVV10", "program": "dft", "energy_above_hull_meV_per_atom": 21, "magnetic_order": "none"}, "notes_on_the_results": {"notes": ["As cut, the slab seems to have an electric field inside, from a polar cut or from charge that passes between its sides, and it wasn't relaxed. Another termination of this face needn't have one. Such a field tilts a slab's levels, and makes its energy depend on its thickness. So its figures are unreliable, and none is given as a value.", "The remaining notes are on the crystal's structure and ground state.", "In r²SCAN+rVV10, a gap as narrow as this crystal's is often half the real one, or less."], "on_the_method": {"known_error": "None applies, since it gives no value."}}, "run_times": {"this_property": ["The learned potential PET-OMat, first guess at the structure, which DFT may not use (8 atoms): 10 s on 4 vCPUs (AMD EPYC).", "The learned potential PET-OMat, screening and relaxations of candidate slabs, 3 runs (at most 128 atoms): from 51 s (1 face) to 3.9 min (13 faces) on 16 vCPUs, summing to 5.7 min.", "r²SCAN+rVV10 relaxation in a fixed cell (24 atoms, 9 k-points, cell with vacuum, 6 steps): 84 s on 4 vCPUs (Intel Xeon 6975P-C).", "r²SCAN+rVV10 relaxation in a fixed cell (40 atoms, 9 k-points, cell with vacuum, 6 steps): 5 s on one H100 GPU.", "r²SCAN+rVV10 single point, 5 runs: from 19 s (8 atoms, 128 k-points) to 6.2 min (48 atoms, 15 k-points, cell with vacuum) on 4 vCPUs, summing to 10 min.", "r²SCAN+rVV10 single point, 2 runs (cell with vacuum): 4 s (40 atoms, 16 k-points) and 7 s (48 atoms, 45 k-points) on one H100 GPU.", "r²SCAN+rVV10 single point (16 atoms, 450 k-points): 71 s on 16 vCPUs (AMD EPYC).", "r²SCAN+rVV10 single point with band energies (40 atoms, 16 k-points, bands at 20 k-points, cell with vacuum): 6 s on one H100 GPU.", "r²SCAN+rVV10 single point with band energies (8 atoms, 75 k-points, bands at 1 k-point): 11 s on 4 vCPUs (Intel Xeon Platinum 8259CL).", "HSE06 single point with band energies (8 atoms, 75 k-points, bands at 1 k-point): 26 s on 16 vCPUs (Intel Xeon).", "HSE06 single point with band energies, 2 runs (8 atoms, 75 k-points, bands at 3 k-points): 62 to 74 s each on 16 vCPUs (Intel Xeon).", "r²SCAN+rVV10 single point, 4 runs: from 33 s (16 atoms, 9 k-points, cell with vacuum) to 57 s (16 atoms, 60 k-points) on 4 vCPUs (Intel Xeon), summing to 2.9 min.", "r²SCAN+rVV10 single point, 15 runs: from 20 s (16 atoms, 72 k-points) to 9.6 min (64 atoms, 35 k-points, cell with vacuum) on 16 vCPUs, summing to 35 min.", "HSE06 single point, 4 runs (cell with vacuum): from 72 s (16 atoms, 9 k-points) to 16 min (48 atoms, 6 k-points) on 16 vCPUs (Intel Xeon), summing to 24 min.", "r²SCAN+rVV10 relaxation in a fixed cell, 6 runs (cell with vacuum): from 63 s (16 atoms, 16 k-points, 8 steps) to 4.4 min (48 atoms, 6 k-points, 12 steps) on 16 vCPUs, summing to 15 min.", "r²SCAN+rVV10 single point with band energies, 3 runs (cell with vacuum): from 96 s (24 atoms, 25 k-points, bands at 16 k-points) to 12 min (64 atoms, 12 k-points, bands at 17 k-points) on 16 vCPUs (Intel Xeon), summing to 21 min.", "Together these used 29 vCPU-hours and 23 s of an H100.", "These runs were for 6 cuts of its faces together."]}}